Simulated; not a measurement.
{"formula": "C18H17N3S2", "space_group": "P2_1", "property": "refractive index and optical absorption", "method": {"name": "r²SCAN+rVV10 by independent particles, moved to HSE06's gap, without excitons, local fields, phonons or spin–orbit coupling", "program": "dft", "known_error": "In our tests on three crystals of molecules or rare-gas atoms the refractive index was 6 to 9% too high, partly because their relaxed cells are denser than the measured ones."}, "notes": ["Local fields, which are strong in a molecule or a molecular ion, would lower the index most along its bonds, and can halve the birefringence.", "The onsets rest on HSE06's gap, which is too narrow in such crystals, and leave out excitons, which lower a real edge and so take back much of that error, or reverse it. In our two tests, that gap lay 0.3 and 0.4 eV above the measured edge of absorption.", "Coordinates of k are in the reciprocal axes of the conventional cell.", "The remaining notes are on the crystal's structure and ground state.", "In a crystal of molecules, the gap in r²SCAN+rVV10 was typically 35 to 45% narrower than by G₀W₀ in our tests."], "values": {"refractive_index_at_long_wavelengths": 1.96, "electronic_permittivity": 3.84, "refractive_index_at_589_nm": 2.1, "refractive_index_at_589_nm_by_polarisation": {"nearly perpendicular to the bc plane": 1.84, "along b": 2.0, "at 10° from c": 2.42}, "birefringence_at_long_wavelengths": 0.379, "birefringence_at_589_nm": 0.587, "abbe_number": 6.8, "onset_of_direct_absorption_at_1_per_μm_eV": 3.16, "onset_above_band_gap_eV": 0.02, "onset_of_direct_absorption_at_10_per_μm_eV": 3.2, "direct_absorption_at_589_nm_per_μm": 0, "efficiency_of_an_ideal_solar_cell_0.5_μm_thick_by_direct_absorption_percent": 2.8}, "structure": {"cell": {"a": 10.568, "b": 6.028, "c": 13.355, "beta": 112.44}, "sites": [["C", "2a", 0.0168, 0, 0.1242], ["C", "2a", 0.0299, 0.6248, 0.1892], ["C", "2a", 0.0888, 0.8332, 0.1952], ["C", "2a", 0.1054, 0.0346, 0.5558], ["C", "2a", 0.1004, 0.0837, 0.8882], ["C", "2a", 0.1128, 0.4581, 0.9532], ["C", "2a", 0.1334, 0.0321, 0.4612], ["C", "2a", 0.156, 0.2016, 0.6324], ["C", "2a", 0.1729, 0.2496, 0.96], ["C", "2a", 0.2133, 0.1948, 0.4406], ["C", "2a", 0.2323, 0.3677, 0.6098], ["C", "2a", 0.2633, 0.3673, 0.5156], ["C", "2a", 0.2696, 0.6261, 0.766], ["C", "2a", 0.3134, 0.2028, 0.0426], ["C", "2a", 0.3402, 0.5669, 0.52], ["C", "2a", 0.3493, 0.6772, 0.614], ["C", "2a", 0.392, 0.6511, 0.4439], ["C", "2a", 0.4184, 0.5367, 0.1957], ["H", "2a", 0.0434, 0.9034, 0.5691], ["H", "2a", 0.0622, 0.1626, 0.1281], ["H", "2a", 0.0861, 0.4947, 0.2444], ["H", "2a", 0.0929, 0.8981, 0.4038], ["H", "2a", 0.135, 0.2044, 0.7057], ["H", "2a", 0.1464, 0.9208, 0.8936], ["H", "2a", 0.1671, 0.5874, 0.0098], ["H", "2a", 0.1905, 0.8655, 0.2548], ["H", "2a", 0.1606, 0.6357, 0.7512], ["H", "2a", 0.2353, 0.1916, 0.3678], ["H", "2a", 0.3167, 0.7883, 0.7907], ["H", "2a", 0.3187, 0.5063, 0.8305], ["H", "2a", 0.3386, 0.0267, 0.046], ["H", "2a", 0.3923, 0.296, 0.026], ["H", "2a", 0.3931, 0.8371, 0.6433], ["H", "2a", 0.442, 0.8135, 0.46], ["H", "2a", 0.4801, 0.7855, 0.3072], ["N", "2a", 0.2866, 0.5589, 0.6678], ["N", "2a", 0.3802, 0.5385, 0.3581], ["N", "2a", 0.4316, 0.6356, 0.2896], ["S", "2a", 0.3332, 0.2796, 0.1788], ["S", "2a", 0.4827, 0.6515, 0.1121]], "relaxed_in": "r²SCAN+rVV10", "starting_structure": "a measured one from the Crystallography Open Database"}, "ground_state": {"method": "r²SCAN+rVV10", "program": "dft", "energy_above_hull_meV_per_atom": 206, "magnetic_order": "none"}, "notes_on_the_results": {"notes": ["Every transition is moved up by 0.63 eV, which makes the least direct gap 3.16 eV, as in HSE06. The band gap in HSE06 is 3.14 eV, and without phonons nothing is absorbed between the two.", "The transition across r²SCAN+rVV10's least direct gap, at the zone-boundary point k = (0, 0, 0.5), is weak: its Kane energy 2|p|²/m is 0.09 eV, as a mean over polarisations. The first transition at that point whose mean Kane energy is 1 eV or more lies 0.14 eV higher. But absorption is strong just above that gap, so the transition across the least direct gap doesn't describe the edge.", "Some polarisation reaches 1 per μm at 3.16 eV, and at 3.76 eV all of them do, a spread of 0.60 eV. The first polarisation lies at 10° from c and the last at 52° from c, 62° apart.", "Up to 10 eV, the mean ε₂, smoothed by 0.1 eV, has peaks of 9.0 at 3.3 eV, 1.9 at 4.7 eV, 4.2 at 5.9 eV and 1.7 at 7.8 eV.", "Sunlight (AM1.5G) offers 1.2 mA/cm² above the band gap of 3.14 eV, of which a film 500 nm thick on a mirror, with no reflection at its front, absorbs 1.1. With only the radiative loss of a perfect absorber with that gap, a film's efficiency would be 2.8%."]}, "run_times": {"this_property": ["HSE06 single point with band energies (80 atoms, 12 k-points, bands at 7 k-points): 1.7 min on 32 vCPUs (Intel Xeon).", "r²SCAN+rVV10 single point with independent-particle optics (80 atoms, 24 k-points, 12-point k-mesh for the optics, 307 bands, k·p interpolation between the k-points): 56 s on 16 vCPUs (AMD EPYC).", "r²SCAN+rVV10 single point with independent-particle optics (80 atoms, 24 k-points, 1 k-point for the optics, 111 empty bands): 47 s on 16 vCPUs (AMD EPYC).", "Together these used 82 vCPU-minutes."]}}